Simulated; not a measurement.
{"formula": "Hf3RhN", "space_group": "Cmcm", "property": "plasma frequency and Fermi velocity", "method": {"name": "r²SCAN", "program": "The DFT code and BoltzTraP2 26.3.1", "known_error": "In our tests on 28 metals, its plasma frequencies missed the measured ones by 13% in the median and were mostly too high, most of all in the magnets Fe and FeSn, at 1.7 and 2.6 times the measured."}, "notes": ["BoltzTraP2 interpolated the bands from 4224 irreducible k-points. The sums over the Fermi surface are at 300 K, without spin–orbit coupling. The plasma frequency is Drude's, unscreened. All electrons are taken to have one mean free path λ, which isn't calculated. Correlations that make electrons heavier are left out."], "values": {"plasma_frequency_eV": 3.01, "rms_fermi_velocity_1e5_m_per_s": 3.58, "resistivity_times_mean_free_path_1e-16_ohm_m2": 20.5, "lowest_plasma_frequency_eV": 2.23, "highest_plasma_frequency_eV": 3.71, "resistivity_times_mean_free_path_along_best_axis_1e-16_ohm_m2": 13.8, "resistivity_times_mean_free_path_along_worst_axis_1e-16_ohm_m2": 39.7}, "structure": {"cell": {"a": 3.229, "b": 11.462, "c": 8.767}, "sites": [["Hf", "4c", 0, 0.0557, 0.25], ["Hf", "8f", 0, 0.3701, 0.0594], ["Rh", "4c", 0, 0.7465, 0.25], ["N", "4a", 0, 0, 0]], "relaxed_in": "r²SCAN", "starting_structure": "a calculated one, made by putting other elements into a structure from the Materials Project or the Crystallography Open Database and relaxing it with the learned potential PET-OMat"}, "ground_state": {"method": "r²SCAN", "program": "dft", "energy_above_hull_meV_per_atom": 0, "magnetic_order": "none"}, "notes_on_the_results": {"notes": ["The plasma frequency is 3.71 eV along a, 2.91 along c and 2.23 along b, with a root mean square of 3.01. On their own k-mesh, these sums have 0.44 states per eV and atom at the Fermi level.", "The resistivity times λ is 13.8 × 10⁻¹⁶ Ω m² along a, 20.7 along c and 39.7 along b, with a harmonic mean of 20.5."]}, "run_times": {"this_property": ["r²SCAN single point with band energies, 11 runs (10 atoms, 288 k-points): from 12 s (bands at 88 k-points) to 47 s (bands at 1,572 k-points) on 16 vCPUs (AMD EPYC), summing to 5.0 min.", "BoltzTraP2, band interpolation and Boltzmann transport, 4 runs (10 atoms, 7 bands): from 3 s (88 irreducible k-points) to 13 s (1,572 irreducible k-points) on 4 vCPUs (AMD EPYC), summing to 23 s.", "BoltzTraP2, band interpolation and Boltzmann transport (10 atoms, 7 bands, 4,224 irreducible k-points): 57 s on 32 vCPUs (AMD EPYC).", "Together these used 1.9 vCPU-hours."]}}